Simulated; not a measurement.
{"formula": "Lu5Si3", "space_group": "P6_3/mcm", "property": "relaxed structure and ground state", "method": {"name": "RPBE", "program": "dft", "in_general": "The crystal is relaxed with density functional theory in a plane-wave PAW code, using RPBE, a GGA functional, with spin. DFT starts from a learned potential's guess (PET-MAD or PET-OMat) where that lies near the starting structure, and from the starting structure too where the guess goes far. A few collinear magnetic orders are tried wherever a moment survives, and the relaxation keeps the starting symmetry unless such an order lowers it. All this is at 0 K, for perfectly ordered crystals, without zero-point energy, spin–orbit coupling, a Hubbard U or long-range dispersion forces."}, "values": {"volume_Å3_per_atom": 23.1, "density_g_per_cm3": 8.62, "formation_energy_eV_per_atom": -0.673, "band_gap_eV": 0.0, "magnetic_order": "none"}, "structure": {"cell": {"a": 8.282, "c": 6.221}, "sites": [["Lu", "4d", "1/3", "2/3", 0], ["Lu", "6g", 0.2422, 0, 0.25], ["Si", "6g", 0.6051, 0, 0.25]], "relaxed_in": "RPBE", "starting_structure": "a measured one from the Crystallography Open Database", "before_relaxation": {"space_group": "P6_3/mcm", "cell": {"a": 8.2, "c": 6.142}, "sites": [["Lu", "4d", "1/3", "2/3", 0], ["Lu", "6g", 0.2412, 0, 0.25], ["Si", "6g", 0.6045, 0, 0.25]]}}, "measured": ["Measured at an unlisted temperature: a = 8.200 Å and c = 6.142 Å (Zeitschrift für Naturforschung B 59, 969, 2004; COD 7222809). The relaxed volume is 3.3% larger. In the measured cell, the relaxed fractional coordinates put every atom within 0.01 Å of its measured place."], "notes_on_the_results": {"notes": ["Relaxed Lu₅Si₃: space group P6_3/mcm, 16 atoms in the primitive cell, 23.10 Å³ per atom, 8.62 g/cm³", "Neighbours: Lu1 has 6 Si at 2.98 Å and 8 Lu (2 at 3.11 and 6 at 3.56 Å). Lu2 has 5 Si (2 at 2.86, 1 at 3.01 and 2 at 3.36 Å) and 10 Lu (2 at 3.47, 4 at 3.56 and 4 at 3.70 Å). Si has 9 Lu at 2.86 to 3.36 Å. The shortest Si–Si distance is 3.57 Å.", "Formation energy: −0.673 eV per atom, from hcp Lu (space group P6_3/mmc) and Si (space group Fd-3m).", "Magnetism: no moments. No lower state came from starting with parallel spins.", "Band gap (RPBE): none, so it is a metal. The density of states at the Fermi level, averaged over about 0.1 eV, is 0.53 per eV per atom."]}, "run_times": {"this_calculation": ["The learned potential PET-MAD, first guess at the structure, which DFT may not use (16 atoms): 11 s on 4 vCPUs (AMD EPYC).", "RPBE single point, 5 runs (16 atoms): from 17 s (150 k-points, light settings) to 41 s (150 k-points, spin-polarised, light settings) on 4 vCPUs (Intel Xeon), summing to 2.4 min.", "RPBE relaxation (16 atoms, 150 k-points, 6 steps): 11 s on 16 vCPUs (Intel Xeon).", "RPBE single point with band energies (16 atoms, 175 k-points, bands at 78 k-points): 21 s on 16 vCPUs (Intel Xeon).", "Together these used 19 vCPU-minutes."]}}